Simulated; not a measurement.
{"formula": "CdZnSe2", "space_group": "I-42d", "property": "point defect", "of": {"defect": "Se vacancy"}, "method": {"name": "r²SCAN+rVV10 supercell at one k-point, searched from several starting structures in PBEsol, corrected for its size, and set against HSE06's band edges", "program": "VASP 6.6.1, with our DFT code for the band edges and the permittivity, and pydefect 0.10.1 for the correction", "known_error": "Seven anion vacancies' levels were 0.6 eV from measured ones on average; formation energies were 0.5 eV off for Schottky and Frenkel pairs, nearly all in halides, and a like calculation of neutral oxygen vacancies was 0.8 eV off."}, "notes": ["Charges from +2 to 0 were calculated, in a supercell of 48 atoms whose images lie 11.0 Å apart. There, at one mean-value k-point, away from Γ, VASP relaxed seven defect structures with PBEsol, and then, with r²SCAN+rVV10, the best at each charge that the defect held. A relaxation stops, often at its first step in the second functional, once it is predicted to gain under 4 meV more in the first or 8 meV in the second, and that gain is counted. One that runs out of steps may have up to 50 meV left. The size correction (after Kumagai and Oba) uses a static permittivity of 9.7.", "The remaining notes are on the crystal's structure and ground state.", "The gap in r²SCAN+rVV10 is typically 20 to 30% too narrow, by our tests."], "caution": "Some of these results are doubtful; see the notes after them.", "structure": {"cell": {"a": 5.895, "c": 11.604}, "sites": [["Cd", "4a", 0, 0, 0], ["Zn", "4b", 0, 0, 0.5], ["Se", "8d", 0.278, 0.25, 0.125]], "relaxed_in": "r²SCAN+rVV10", "starting_structure": "a calculated one from the Alexandria database"}, "values": {"host_band_gap_eV": 1.9, "stable_charges": [2, 0], "further_charges_may_be_stable": true, "transition_levels": [{"charges": "+2/0", "above_valence_band_eV": 0.92, "below_conduction_band_eV": 0.98}], "formation_energy_with_fermi_level_at_valence_band_top_eV": {"+2": -0.2, "+1": 1.06, "0": 1.65}, "formation_energy_with_fermi_level_in_mid_gap_eV": 1.65, "growth_for_these_energies": {"favours_the_defect": "most", "chemical_potentials_from_elements_at_0_K_eV": {"Se": -1.45}, "in_equilibrium_with": ["elemental Cd", "solid CdSe from the Materials Project"]}, "opposite_growth": {"chemical_potentials_from_elements_at_0_K_eV": {"Se": 0.0}, "in_equilibrium_with": ["elemental Se"], "adds_to_formation_energy_eV": 1.45}, "capture_of_a_carrier": {"charge_before": 1, "captures": "hole", "zero_phonon_line_eV": 1.26, "relaxation_energy_eV": 1.26, "mean_phonon_energy_meV": 8, "huang_rhys_factor": 155.9, "classical_barrier_to_nonradiative_capture_eV": 0.0, "emission_peak_if_radiative_eV": null, "emission_width_at_300_K_eV": null}}, "ground_state": {"method": "r²SCAN+rVV10", "program": "our DFT code", "energy_above_hull_meV_per_atom": 4, "magnetic_order": "none"}, "notes_on_the_results": {"notes": ["Aligned by the mean electrostatic potential, HSE06's valence-band top lies 0.30 eV below r²SCAN+rVV10's, and its conduction-band bottom 0.25 eV above r²SCAN+rVV10's, whose gap is 1.35 eV with the supercell's settings. Unless it is said below, a deep level stays put while those edges move, so its depth changes by that edge's shift.", "The level (+2/0) takes more than one electron at once (negative U), and there the charge +1 lies 0.34 eV higher.", "At a charge of +2, its 2 nearest Zn (at first 2.45 Å away) move about 0.6 Å outwards, and its 2 nearest Cd (at first 2.64 Å away) move about 0.55 Å outwards. At a charge of 0, its 2 nearest Zn (at first 2.45 Å away) move about 0.4 Å outwards, and its 2 nearest Cd (at first 2.64 Å away) move about 0.75 Å inwards.", "These energies put the crystal 4 meV per atom above its competing phases of other formulas, which is within the functional's error, so it is taken as level with them, which narrows the chemical potentials' range or fixes them.", "At a charge of +1 the defect can capture a hole from the valence-band top, which frees 1.26 eV. The atoms then move, by 15.2 amu^½ Å in mass-weighted distance, and give 1.26 eV to phonons, which is more than that, so it gives off no light. Of that relaxation, 0.11 eV is the correction for the cell's size, mostly for the ions' polarisation beyond it. The motion and its forces are only those within the cell. By the forces that set off that motion, the phonons' mean energy is 8 meV, and so the Huang–Rhys factor is 156. The two states' parabolas cross 0.00 eV up, which is the classical barrier to capture without light. Any error in HSE06's gap passes into these energies. This capture is at the level (+2/+1), 1.26 eV above the valence-band top and 0.64 eV below the conduction-band bottom. That isn't among the levels above, since the state at a charge of +1 misses being stable by 0.34 eV where it comes nearest. In that state, with one unpaired electron and 61% of the atoms' spin on two Cd and two Se, its 2 nearest Zn (at first 2.45 Å away) move about 0.55 Å outwards, and its 2 nearest Cd (at first 2.64 Å away) move about 0.3 Å inwards. Stiff modes rule the phonons' mean energy, so the Huang–Rhys factor is a lower bound. In our tests in GaN, this method's emission peaks were 0.15 to 0.9 eV too low.", "No run was made at a negative charge, since the search stops where PBEsol shows no level of the defect's own for more electrons, so such a state isn't ruled out.", "With the Fermi level less than 0.10 eV above the valence-band top its energy is below zero, so it would form until it had pushed the Fermi level back."]}, "run_times": {"this_property": ["Our DFT code, r²SCAN single point, 2 runs (8 atoms): 6 s (75 k-points) and 8 s (200 k-points) on 4 vCPUs (AMD EPYC).", "Our DFT code, r²SCAN single point with band energies, 3 runs (8 atoms): from 6 s (75 k-points, bands at 3 k-points) to 10 s (5×5×5 k-mesh, bands at 4 k-points) on 4 vCPUs (AMD EPYC), summing to 26 s.", "Our DFT code, HSE06 single point (8 atoms, 75 k-points): 26 s on 16 vCPUs (AMD EPYC).", "Our DFT code, r²SCAN DFPT Γ-point phonons, permittivity and Born charges with their ground state (8 atoms, 147 k-points, further k-points of its own for the field's response): 54 s on 16 vCPUs (AMD EPYC).", "pydefect, finite-size charge corrections, 8 runs: 2 to 3 s each on 4 vCPUs, summing to 17 s.", "Its runs, timed or not, include those on the perfect crystal, and any on an element, but not those behind its hull of competing phases."]}}